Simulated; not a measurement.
{"formula": "MgCr4S8", "space_group": "R3m", "property": "plasma frequency and Fermi velocity", "method": {"name": "r²SCAN", "program": "The DFT code and BoltzTraP2 26.3.1", "known_error": "In our tests on 28 metals, its plasma frequencies missed the measured ones by 13% in the median and were mostly too high, most of all in the magnets Fe and FeSn, at 1.7 and 2.6 times the measured."}, "notes": ["BoltzTraP2 interpolated the bands from 231 irreducible k-points. The sums over the Fermi surface are at 300 K, without spin–orbit coupling. The plasma frequency is Drude's, unscreened. All electrons are taken to have one mean free path λ, which isn't calculated. Correlations that make electrons heavier are left out.", "These are the figures of the magnetic order that is given, and can change much with that order.", "The remaining notes are on the crystal's structure and ground state.", "Without a U, r²SCAN can turn an insulating sulfide or selenide with moments into a metal, as r²SCAN did GaV₄S₈ in our tests, though most such metals had no gap in HSE06 either.", "r²SCAN can give a metal moments that are too large, or that the real one lacks, and can choose the wrong order."], "caution": "Some of these results are doubtful; see the notes after them.", "structure": {"cell": {"a": 6.935, "c": 17.143}, "sites": [["Mg", "3a", 0, 0, 0], ["Cr", "3a", 0, 0, 0.4985], ["Cr", "9b", 0.1726, 0.8274, 0.3341], ["S", "3a", 0, 0, 0.2654], ["S", "3a", 0, 0, 0.7484], ["S", "9b", 0.1573, 0.8427, 0.585], ["S", "9b", 0.175, 0.825, 0.0809]], "relaxed_in": "r²SCAN", "starting_structure": "a calculated one from the Materials Project"}, "values": {"plasma_frequency_eV": 0.62, "rms_fermi_velocity_1e5_m_per_s": 1.31, "resistivity_times_mean_free_path_1e-16_ohm_m2": 205, "lowest_plasma_frequency_eV": 0.61, "highest_plasma_frequency_eV": 0.63, "resistivity_times_mean_free_path_along_best_axis_1e-16_ohm_m2": 191, "resistivity_times_mean_free_path_along_worst_axis_1e-16_ohm_m2": 243, "spin_polarisation_of_current_percent": 100}, "ground_state": {"method": "r²SCAN", "program": "dft", "energy_above_hull_meV_per_atom": 94, "magnetic_order": "ferromagnetic"}, "notes_on_the_results": {"notes": ["The plasma frequency is 0.63 eV in the ab plane and 0.61 along c, with a root mean square of 0.62.", "The resistivity times λ is 191 × 10⁻¹⁶ Ω m² in the ab plane and 243 along c, with a harmonic mean of 205.", "The mean plasma frequency is 0.62 eV for the majority spin and 0.03 eV for the minority spin, which add in squares. In these sums the two spins have 0.16 and 0.00 states per eV and atom. With one relaxation time, the current's spin polarisation is 100%, in favour of the majority spin.", "In this method it has few carriers, whose number rests on a slight overlap of the bands, so these figures are only rough.", "The remaining notes are on the crystal's structure and ground state.", "Another structure of this formula, one from the Materials Project in space group F-43m, lies 13 meV per atom below the crystal."]}, "run_times": {"this_property": ["r²SCAN single point with band energies, 5 runs (13 atoms, 392 k-points, spin-polarised): from 26 s (bands at 44 k-points) to 67 s (bands at 320 k-points) on 16 vCPUs (AMD EPYC), summing to 3.9 min.", "BoltzTraP2, band interpolation and Boltzmann transport, 3 runs (13 atoms, 9 bands): from 4 s (44 irreducible k-points) to 5 s (111 irreducible k-points) on 4 vCPUs (AMD EPYC), summing to 13 s.", "Together these used 63 vCPU-minutes."]}}